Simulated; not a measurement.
{"material": "amorphous Si₃N₄", "defect": "Sb in place of Si", "method": "These results are calculated by density functional theory, in the hybrid HSE06 unless a key names another functional. The film is modelled by 6 periodic cells, with no surface, which were chosen from 32 for a low energy, a wide gap and few dangling bonds. First learned NEP potentials quenched them from the melt at about 20 K/ps and a chosen density, with springs against gas molecules, and the learned PET-MAD-S 1.6 annealed those. r²SCAN then aged each by keeping whichever of over 100 local disturbances lowered it, and r²SCAN+rVV10 relaxed it to zero stress. Plain r²SCAN then relaxed its atoms once more. Each site is a random Si atom of a cell. The film only relaxes about the defect, and isn't melted or annealed with it, so an impurity that was there during growth may be bonded otherwise. Our plane-wave PAW DFT code relaxed each charge at fixed volume and spin, first in r²SCAN (500 eV) from distorted starts and from the neighbouring charges' structures, and then in HSE06 (450 eV) from the best of those, at Γ. Spin–orbit coupling and zero-point motion are left out. Charged cells have Kumagai and Oba's correction, and vertical levels that of Gake et al., both in our own code, with the film's dielectric constants from perturbation theory in r²SCAN, at Γ in one to three of its cells.", "known_error": "In our tests, mostly on vacancies, H and main-group guests in oxides and nitrides, a site's thermodynamic level in HSE06 moved by 0.05 eV in VASP at the same structures (root mean square), by 0.2 in a cell four times as large, and by 0.2 with 60% more starts, which moved a mean of six sites by 0.1. Most hardly moved, and a few by 1 eV or more. Those starts moved HSE06's vertical levels by 0.4 eV, and formation energies in both HSE06 and r²SCAN by 0.2, apart from two sites in Si₃N₄. Where we compared them, HSE06's gaps of such cells lay from about 1.5 eV under measured ones (SiO₂ and AlN) to about 1 over (Nb₂O₅), so whether a level near an edge is in a real film's gap isn't settled.", "check_against_measurements": "We found no measured level of an identified defect in an amorphous nitride. In HSE06, eleven vertical levels in amorphous oxides were 0.9 eV from measured absorption, photoemission and detrapping energies (root mean square), which misses our bar of 0.6, though an absorption also has the attraction that these leave out. The error in a change was 1.2 eV, against 2.1 for predicting none. HSE06's thermodynamic levels in two silicate glasses failed against redox potentials in melts: under 80% of pairs were in order, and changes were worse than predicting none. A melt compensates each charge and these cells don't, and the errors follow the defect's charge, by about 1 eV for each unit.", "definitions": "A level is the Fermi level at which two relaxed charges are equal in energy, whatever barrier lies between them. A vertical level keeps the atoms of its first charge, and has no attraction between electron and hole. Each method's edges are its own highest filled and lowest empty levels of the same cell with nothing added. They can be tail states, and they and the film's own traps can lie on the miscoordinated atoms that a fast quench leaves. U is the level at which a charge gains an electron less that at which it loses one. It is given only at sites where every carrier is on or beside the defect, and the spin on the Sb changes in both steps with no bond between anions made or broken, so its mean needn't be the difference of the mean levels. A carrier counts as spread if under about half of it lies in a sphere of 15 atoms' volume. So small a cell can't hold a shallow, hydrogen-like state. A state with no unpaired electron is spin-restricted. Each method has its own state of each charge, which is the lowest that it found, except that one with a spread carrier has to be 0.7 eV lower to count, and one with a carrier trapped elsewhere 0.5 eV. Charges that weren't tried can be lower, as the film itself can trap further carriers. A bond is any contact within 0.45 Å of the covalent radii's sum that no third atom bridges at over 80°. Formation energies have the Fermi level at the method's own valence edge, and exchange atoms with rhombohedral Sb and Si. They leave out what the glass itself gained, where undoing the defect shows a gain. If the Sb held all the change, its formal valence would be the charge plus 4. An atom's spin or share is that in its Voronoi cell.", "charges_tried": ["+1", "0", "−1"], "site": "5 of 6", "place_angstrom": [8.34, 9.19, 9.41], "bonds_of_the_Si_that_was_there_in_r2scan": "N at 1.72, N at 1.76, N at 1.77, N at 1.87 Å", "the_host_cells_atoms_by_number_of_bonds_in_r2scan": {"N": {"3": 62, "4": 2}, "Si": {"4": 46, "5": 2}}, "structure_before_relaxing_made_from_the_r2scan_host": {"lattice_angstrom": [[10.525, -0.231, 0.111], [-0.231, 10.888, -0.115], [0.111, -0.115, 10.634]], "positions_angstrom": {"N1": [6.14, 2.13, 5.63], "N2": [4.15, 8.65, 9.41], "N3": [0.0, 9.87, 6.11], "N4": [9.1, 1.1, 1.69], "N5": [2.66, 4.14, 2.03], "N6": [0.7, 3.73, 5.88], "N7": [0.6, 5.98, 2.21], "N8": [2.1, 9.37, 7.78], "N9": [10.3, 8.04, 4.06], "N10": [5.44, 8.87, 4.57], "N11": [0.12, 5.37, 7.87], "N12": [2.52, 6.54, 8.42], "N13": [10.25, 6.74, 10.46], "N14": [2.95, 8.1, 3.12], "N15": [2.86, 10.4, 5.28], "N16": [4.92, 2.4, 8.09], "N17": [0.61, 7.28, 6.35], "N18": [9.26, -0.08, 9.71], "N19": [9.66, 2.34, 9.97], "N20": [4.09, 3.38, 10.2], "N21": [3.01, 10.22, 1.38], "N22": [3.93, 6.18, 0.25], "N23": [1.98, 7.76, 0.43], "N24": [7.97, 9.68, 3.12], "N25": [8.22, 8.2, 5.68], "N26": [0.35, 0.19, 3.72], "N27": [6.12, 10.61, 1.55], "N28": [1.26, 1.12, 6.49], "N29": [5.15, 4.62, 6.05], "N30": [10.47, 2.83, 3.38], "N31": [7.03, 5.16, 3.85], "N32": [1.1, 1.26, 0.99], "N33": [8.49, 5.02, 9.68], "N34": [3.44, 2.35, 5.84], "N35": [2.41, 1.85, 3.49], "N36": [1.78, 5.57, 4.56], "N37": [8.13, 8.81, 0.47], "N38": [6.83, 9.54, 8.66], "N39": [6.42, 5.4, 0.99], "N40": [5.69, 7.95, 1.97], "N41": [5.95, 7.3, 7.39], "N42": [8.55, 3.98, 1.61], "N43": [3.24, 7.78, 5.89], "N44": [8.38, 3.35, 5.62], "N45": [6.32, 7.19, 10.03], "N46": [8.67, 6.76, 2.26], "N47": [4.72, 10.14, 7.23], "N48": [7.15, 2.58, 10.06], "N49": [4.84, 0.74, 3.73], "N50": [4.03, 1.66, 1.36], "N51": [7.44, 1.88, 3.26], "N52": [3.21, 0.65, 9.47], "N53": [7.64, 5.71, 6.67], "N54": [7.04, 10.66, 5.75], "N55": [5.97, 4.81, 8.76], "N56": [2.23, 3.36, 8.13], "N57": [9.67, 5.49, 4.77], "N58": [7.55, 1.21, 7.78], "N59": [4.93, 3.42, 3.47], "N60": [4.44, 6.27, 3.86], "N61": [1.66, 4.91, 10.36], "N62": [8.75, 7.65, 8.43], "N63": [0.15, 9.09, 1.59], "N64": [9.34, 1.27, 5.51], "Si65": [6.0, 5.54, 7.22], "Si66": [1.6, 10.38, 6.49], "Si67": [9.95, 9.41, 3.14], "Si68": [3.11, 4.68, 0.42], "Si69": [2.07, 8.8, 1.75], "Si70": [3.39, 1.04, 4.69], "Si71": [2.76, 0.76, 0.57], "Si72": [5.68, 3.25, 9.38], "Si73": [6.94, 5.61, 9.91], "Si74": [6.44, 10.62, 7.35], "Si75": [1.4, 4.75, 3.05], "Si76": [4.68, 0.23, 2.08], "Si77": [8.56, 3.54, 10.53], "Si78": [7.62, 5.35, 2.2], "Si79": [7.73, 0.42, 2.46], "Si80": [8.31, 1.43, 9.26], "Si81": [0.03, 0.45, 5.46], "Si82": [3.52, 10.02, 8.53], "Si83": [10.05, 1.04, 0.24], "Si84": [0.92, 6.4, 0.55], "Si85": [4.72, 7.88, 3.34], "Si86": [3.43, 2.38, 8.95], "Si87": [5.4, 6.75, 0.8], "Si88": [5.9, 2.08, 3.99], "Si89": [7.67, 7.37, 7.05], "Si90": [4.92, 2.91, 6.47], "Si91": [7.75, 1.63, 6.09], "Si92": [7.14, 9.31, 4.81], "Si93": [3.21, 7.25, 9.87], "Si94": [9.61, 6.15, 8.97], "Si95": [9.91, 2.84, 5.18], "Si96": [3.59, 2.8, 2.58], "Si97": [9.41, 7.81, 1.01], "Si98": [4.15, 9.3, 5.74], "Si99": [8.1, 4.95, 5.23], "Si100": [0.47, 5.53, 5.91], "Si101": [5.34, 4.91, 4.3], "Si102": [8.87, 2.61, 2.54], "Si103": [2.08, 7.7, 7.17], "Si104": [0.91, 1.52, 2.78], "Si105": [9.96, 6.51, 3.39], "Si106": [2.89, 6.87, 4.43], "Si107": [6.92, 9.07, 1.65], "Si108": [1.61, 4.97, 8.63], "Si109": [10.02, 8.13, 5.72], "Si110": [5.72, 8.21, 8.82], "Si111": [1.89, 2.71, 6.55], "Sb112": [8.34, 9.19, 9.41]}}, "gap_in_hse06_ev": 4.1, "gap_in_r2scan_ev": 3.12, "levels": [{"charges": "+1/0", "above_valence_edge_in_hse06_ev": 1.12, "below_conduction_edge_in_hse06_ev": 2.99, "above_valence_edge_in_r2scan_ev": 0.39}, {"charges": "0/−1", "above_valence_edge_in_hse06_ev": 1.6, "below_conduction_edge_in_hse06_ev": 2.51, "above_valence_edge_in_r2scan_ev": 0.99}], "vertical_levels": [{"from_charge": "+1", "to_charge": "0", "above_valence_edge_in_hse06_ev": 2.46, "below_conduction_edge_in_hse06_ev": 1.65}, {"from_charge": "0", "to_charge": "+1", "above_valence_edge_in_hse06_ev": 0.03, "below_conduction_edge_in_hse06_ev": 4.07}, {"from_charge": "0", "to_charge": "−1", "above_valence_edge_in_hse06_ev": 2.66, "below_conduction_edge_in_hse06_ev": 1.44}, {"from_charge": "−1", "to_charge": "0", "above_valence_edge_in_hse06_ev": 0.68, "below_conduction_edge_in_hse06_ev": 3.43}], "u_by_charge_in_hse06_ev": {"0": 0.48}, "states_in_hse06": [{"charge": "+1", "unpaired_electrons": 0, "lowest_of_the_charges_tried_at_fermi_levels": "below 1.12 eV", "formation_energy_in_r2scan_ev": 3.75, "correction_included_in_hse06_ev": 0.4, "bonds_of_the_added_Sb": "N at 1.94, N at 1.96, N at 1.97, N at 2.01 Å", "other_minima": [{"uncorrected_energy_over_this_in_hse06_ev": 0.95, "unpaired_electrons": 2, "carriers": "some trapped elsewhere in the film"}], "unpaired_electrons_tried_in_either_method": [0, 2], "starts": {"HSE06": 2, "r²SCAN": 15}, "largest_force_ev_per_angstrom": 0.007, "relaxed_positions_of_atoms_that_moved_over_0.15_angstrom": {"N18": [9.37, 0.11, 9.68], "N62": [8.79, 7.48, 8.29], "Sb112": [8.48, 9.17, 9.34]}}, {"charge": "0", "unpaired_electrons": 1, "carriers": "on or beside the defect", "lowest_of_the_charges_tried_at_fermi_levels": "above 1.12 eV and below 1.60 eV", "formation_energy_in_r2scan_ev": 4.14, "bonds_of_the_added_Sb": "N at 1.99, N at 2.01, N at 2.05, N at 2.14 Å", "atoms_with_most_spin": [{"atom": "Sb112", "spin": 0.38}, {"atom": "N62", "spin": 0.25, "from_the_added_atom_angstrom": 2.1, "bonds": "Si at 1.72, Si at 1.73, Sb at 2.14 Å"}, {"atom": "N18", "spin": 0.18, "from_the_added_atom_angstrom": 2.0, "bonds": "Si at 1.72, Si at 1.75, Sb at 1.99 Å"}], "unpaired_electrons_tried_in_either_method": [1], "starts": {"HSE06": 1, "r²SCAN": 11}, "largest_force_ev_per_angstrom": 0.014, "relaxed_positions_of_atoms_that_moved_over_0.15_angstrom": {"N18": [9.24, 0.22, 9.81], "N19": [9.67, 2.53, 10.03], "N53": [7.5, 5.62, 6.56], "N62": [8.72, 7.3, 8.23], "Si80": [8.31, 1.59, 9.26], "Si83": [10.06, 1.24, 0.3], "Si89": [7.6, 7.25, 6.93], "Sb112": [8.73, 9.19, 9.25]}}, {"charge": "−1", "unpaired_electrons": 0, "carriers": "on or beside the defect", "lowest_of_the_charges_tried_at_fermi_levels": "above 1.60 eV", "formation_energy_in_r2scan_ev": 5.13, "correction_included_in_hse06_ev": 0.04, "bonds_of_the_added_Sb": "N at 2.02, N at 2.10, N at 2.14, N at 2.27 Å", "other_minima": [{"uncorrected_energy_over_this_in_hse06_ev": 0.11, "unpaired_electrons": 0}], "unpaired_electrons_tried_in_either_method": [0, 2], "starts": {"HSE06": 2, "r²SCAN": 18}, "largest_force_ev_per_angstrom": 0.037, "relaxed_positions_of_atoms_that_moved_over_0.15_angstrom": {"N4": [9.19, 1.19, 1.86], "N18": [9.05, 0.25, 9.99], "N19": [9.67, 2.55, 10.05], "N29": [4.97, 4.61, 6.05], "N38": [6.96, 9.5, 8.51], "N53": [7.42, 5.6, 6.49], "N62": [8.66, 7.2, 8.23], "Si80": [8.27, 1.6, 9.3], "Si83": [10.0, 1.26, 0.33], "Si89": [7.6, 7.22, 6.94], "Si94": [9.6, 5.99, 8.93], "Sb112": [8.92, 9.24, 9.19]}}]}